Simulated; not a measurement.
{"formula": "C6H6NO6P", "space_group": "P2_1", "property": "orbital make-up of the electronic states", "method": {"name": "r²SCAN+rVV10, with Löwdin's projections of the states", "program": "our DFT code", "known_error": "In our tests on 61 crystals, our DFT code and VASP agreed within 0.05 eV on a centre and 1 point on a share nine times in ten, but another choice of orbitals often changes a share by 10 to 60% of itself, and typically moves a centre by 0.1 eV, or by 0.3 for an early metal's d and 0.7 for a metal's p."}, "notes": ["Our DFT code projects the states on free atoms' orbitals, made orthogonal by Löwdin's method, and our own script averages over energy, so counts and shares are approximate.", "A shell's centre is the mean energy of the middle 80% of its filled states, over all its element's atoms, and its marks are the means around their 10% and 90% points. Its count includes its share of the bonds, so a formally empty shell has one too.", "What a shell has below the lowest energy that is counted, as in the 2s bands of N, O and F, is left out, so its count can be short.", "Energies are from the valence-band top, and states are counted down to −12 eV. A shell may have gaps between its marks, so its centre is a mean and needn't be a level. Weight in a distant band can pull a mark far out, and the centre too.", "The shares of the highest filled and the lowest empty state are means over any states that are degenerate with them. Those within 0.3 eV can differ, since a flatter band nearby can outweigh that state.", "The rest of the states lies in shells that aren't named, such as most elements' outer s, or in no orbital, as between the atoms.", "The remaining notes are on the crystal's structure and ground state.", "In a crystal of molecules, the gap in r²SCAN+rVV10 was typically 35 to 45% narrower than by G₀W₀ in our tests."], "values": {"filled_shells": {"C 2p": {"electrons_per_atom": 2.7, "centre_eV": -4.28, "lower_mark_eV": -9.1, "upper_mark_eV": -0.4}, "H 1s": {"electrons_per_atom": 0.6, "centre_eV": -6.07, "lower_mark_eV": -9.9, "upper_mark_eV": -2.9}, "P 3p": {"electrons_per_atom": 1.1, "centre_eV": -6.8, "lower_mark_eV": -9.3, "upper_mark_eV": -3.7}, "O 2p": {"electrons_per_atom": 4.7, "centre_eV": -3.99, "lower_mark_eV": -8.3, "upper_mark_eV": -1.0}, "N 2p": {"electrons_per_atom": 1.9, "centre_eV": -7.24, "lower_mark_eV": -7.9, "upper_mark_eV": -5.5}}, "shares_within_0.3_eV_of_the_valence_band_top_percent": {"C 2p": 78, "O 2p": 20, "the rest": 2}, "shares_within_0.3_eV_of_the_conduction_band_bottom_percent": {"O 2p": 43, "C 2p": 28, "N 2p": 26, "the rest": 3}, "shares_of_the_highest_filled_state_percent": {"C 2p": 78, "O 2p": 20, "the rest": 2}, "shares_of_the_lowest_empty_state_percent": {"O 2p": 43, "C 2p": 28, "N 2p": 26, "the rest": 3}}, "structure": {"cell": {"a": 5.302, "b": 6.157, "c": 12.225, "beta": 103.23}, "sites": [["C", "2a", -0.0024, -0.0005, 0.3417], ["C", "2a", 0.0925, 0.8004, 0.385], ["C", "2a", 0.1045, 0.0964, 0.2602], ["C", "2a", 0.2917, 0.7052, 0.3453], ["C", "2a", 0.3018, 1, 0.2195], ["C", "2a", 0.3957, 0.8001, 0.2625], ["H", "2a", 0.0142, 0.7209, 0.4487], ["H", "2a", 0.1558, 0.5814, 0.6294], ["H", "2a", 0.18, 0.2056, 0.948], ["H", "2a", 0.2501, 0.5843, 0.9937], ["H", "2a", 0.3864, 0.0829, 0.1584], ["H", "2a", 0.4492, 0.2202, 0.7658], ["P", "2a", 0.0813, 0.8719, 0.9016], ["O", "2a", 0.0145, 0.3028, 0.2256], ["O", "2a", 0.1325, 0.3752, 0.0363], ["O", "2a", 0.1991, 0.0963, 0.8888], ["O", "2a", 0.3051, 0.7161, 0.9563], ["O", "2a", 0.3057, 0.4151, 0.4658], ["O", "2a", 0.419, 0.921, 0.6403], ["N", "2a", 0.4003, 0.5002, 0.3937]], "relaxed_in": "r²SCAN+rVV10", "starting_structure": "a measured one from the Crystallography Open Database"}, "ground_state": {"method": "r²SCAN+rVV10", "program": "our DFT code", "energy_above_hull_meV_per_atom": 345, "magnetic_order": "none"}, "run_times": {"this_property": ["Our DFT code, r²SCAN+rVV10 single point with density of states (40 atoms, 60 k-points, 495-point k-mesh for the density of states): 1.9 min on 16 vCPUs (AMD EPYC)."]}}